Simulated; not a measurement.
{"formula": "Fr2AgInBr6", "space_group": "Fm-3m", "property": "electric field gradients and quadrupole couplings", "method": {"name": "r²SCAN+rVV10", "program": "dft", "known_error": "In our tests on 74 crystals, 83 quadrupole couplings of various elements lay typically 10% from the measured ones, and within 25% four times in five, though small ones can be far off."}, "notes": ["The gradients are for atoms at rest. Vzz is the tensor's principal value of largest size. A coupling is the size of eQVzz/h, for the isotope's tabulated quadrupole moment Q (Stone, IAEA, INDC(NDS)-0833, 2021).", "Spin–orbit coupling is left out, which can move the gradients at and beside In. In our tests it moved some heavy elements' by next to nothing, and Bi's in Bi₂Se₃ by over half.", "The remaining notes are on the crystal's structure and ground state.", "Nearly all the compounds of Fr from which the hull is built are copies of like elements' compounds, so a missing competing phase is likelier than usual.", "r²SCAN+rVV10 puts Cu's and Ag's filled d levels too high, so such a compound's gap is typically 1 to 2 eV too narrow, and can close."], "values": {"sites": {"Fr": {"Vzz_1e21_V_per_m2": 0.0}, "Ag": {"Vzz_1e21_V_per_m2": 0.0}, "In": {"Vzz_1e21_V_per_m2": 0.0}, "Br": {"Vzz_1e21_V_per_m2": 31.8, "asymmetry": 0.0, "Vzz_axis": "along ⟨100⟩ (along its bonds to Ag and In)", "isotope": "79Br", "quadrupole_coupling_size_MHz": 237, "highest_NQR_line_MHz": 119}}}, "structure": {"cell": {"a": 11.006}, "sites": [["Fr", "8c", 0.25, 0.25, 0.25], ["Ag", "4a", 0, 0, 0], ["In", "4b", 0.5, 0.5, 0.5], ["Br", "24e", 0.2554, 0, 0]], "relaxed_in": "r²SCAN+rVV10", "starting_structure": "a guess, made by putting other elements into another crystal's structure, with its cell estimated from like compounds, by learned potentials and a fit to DFT's volumes"}, "ground_state": {"method": "r²SCAN+rVV10", "program": "dft", "energy_above_hull_meV_per_atom": 0, "magnetic_order": "none"}, "notes_on_the_results": {"notes": ["Among the atoms of Br, Vzz lies along 3 different directions.", "By Löwdin's projections, Br's p orbital along the axis of Vzz holds 1.65 electrons, and the two across it 1.94 each on average. These counts move charge from anions to cations, so they compare only between sites with like neighbours, and to about 0.03 electron. In our tests such counts followed large changes of a gradient, but not always those of about 10%."]}, "run_times": {"this_property": ["r²SCAN+rVV10 single point with electric field gradients (10 atoms, 5×5×5 k-mesh): 16 s on 4 vCPUs (Intel Xeon).", "r²SCAN+rVV10 single point (10 atoms, 5×5×5 k-mesh): 24 s on 4 vCPUs (Intel Xeon).", "Together these used 2.7 vCPU-minutes."]}}